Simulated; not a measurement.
{"formula": "Y3Fe6CoNi2", "space_group": "R-3m", "property": "magnetic moments under pressure", "method": {"name": "r²SCAN, from cells of slightly less and more volume with the shape and atoms relaxed, at 0 K", "program": "dft", "known_error": "In our tests of r²SCAN on three strongly magnetic metals, the net moment's fall with pressure was within 12% of the measured one in two of them, but three times too small in YFe₂, and in 29 crystals whose d ln m/d ln V was 1 or more, another meta-GGA found no magnetic order in half, and typically differed by a factor of two in the rest."}, "notes": ["The remaining notes are on the crystal's structure and ground state.", "r²SCAN puts the magnetic metals Cr, Fe and Co too low in energy beside many of their compounds, so one that has been made can seem unstable, most of all where that element is among its competing phases.", "r²SCAN can give a metal moments that are too large, or that the real one lacks, and can choose the wrong order."], "structure": {"cell": {"a": 5.097, "c": 24.629}, "sites": [["Y", "3a", 0, 0, 0], ["Y", "6c", 0, 0, 0.1421], ["Fe", "18h", 0.1657, 0.8343, 0.4152], ["Co", "3b", 0, 0, 0.5], ["Ni", "6c", 0, 0, 0.3318]], "relaxed_in": "r²SCAN", "starting_structure": "a calculated one from the Open Quantum Materials Database"}, "values": {"log_moment_slope_with_log_volume": 0.83, "hydrostatic_bulk_modulus_GPa": 110}, "ground_state": {"method": "r²SCAN", "program": "dft", "energy_above_hull_meV_per_atom": 91, "magnetic_order": "ferromagnetic"}, "notes_on_the_results": {"notes": ["With 2% less and more volume (steps of 0.02 in ln V), and the shape and atoms relaxed, in the same magnetic order, the pressure changes by +2.29 and −2.13 GPa, which is a bulk modulus of 110 GPa. Each 1% of volume changes a by 0.40% and c by 0.20%.", "The integral of the spin density's size, which is 1.99 μB per atom, changes by −1.71% when squeezed and by +1.60% when stretched, so d ln m/d ln V is 0.83. The net moment changes by −0.232 and +0.205 μB per formula unit."]}, "run_times": {"this_property": ["r²SCAN relaxation in a fixed cell, 5 runs (12 atoms, 500 k-points, spin-polarised): from 10 s (1 step) to 64 s (3 steps) on 16 vCPUs, summing to 3.1 min."]}}